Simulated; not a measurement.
{"formula": "MoO3", "space_group": "P2_1/m", "property": "spin–orbit splittings at the band edges", "method": {"name": "r²SCAN with spin–orbit coupling", "program": "dft", "known_error": "In our tests on 11 semiconductors with no atom heavier than tellurium, r²SCAN's split-off energies were typically 5% under the measured ones (in Carrier and Wei, arXiv:cond-mat/0403409), while its gaps are usually too narrow, and its spin splittings have had only one test against measurement (Sakano et al., arXiv:1205.3005)."}, "notes": ["The bands, and so the gap, were made self-consistent with spin–orbit coupling, with no atom moved.", "The crystal has an inversion, which with time reversal keeps every level twofold, so no band's spins are split.", "Coordinates of k are in the reciprocal axes of the conventional cell.", "The remaining notes are on the crystal's structure and ground state.", "The gap in r²SCAN+rVV10 is typically 20 to 30% too narrow, by our tests."], "caution": "The crystal's structure or ground state is in some doubt; see the notes after the results.", "structure": {"cell": {"a": 3.906, "b": 3.677, "c": 7.077, "beta": 103.55}, "sites": [["Mo", "2e", 0.1672, 0.25, 0.2102], ["O", "2e", 0.2275, 0.25, 0.4517], ["O", "2e", 0.5961, 0.25, 0.1778], ["O", "2e", 0.9438, 0.25, 0.8674]], "relaxed_in": "r²SCAN+rVV10", "starting_structure": "a calculated one from the Materials Project"}, "values": {"r²SCAN_gap_without_the_coupling_eV": 2.33, "r²SCAN_gap_with_the_coupling_eV": 2.33, "valence_top_at": "near k = (0.5, 0.49, −0.04)", "conduction_bottom_at": "zone-boundary point k = (0, 0, 0.5)", "valence_spin_splitting_meV": 0, "valence_spin_splitting_coefficient_α_eV_Å": 0, "conduction_spin_splitting_meV": 0, "conduction_spin_splitting_coefficient_α_eV_Å": 0}, "measured": ["Measured on MoO3 (Pnma): band gap 2.8 eV (powder, diffuse reflectance).", "Measured on MoO3 (orthorhombic alpha-MoO3, Pnma): band gap 3.2 eV.", "Measured on MoO3 (Pnma): optical gap 3.05 eV (direct edge, optical spectra)."], "ground_state": {"method": "r²SCAN+rVV10", "program": "dft", "energy_above_hull_meV_per_atom": 24, "magnetic_order": "none"}, "notes_on_the_results": {"notes": ["Without the coupling, neither edge is a threefold level that lies clear of the other bands, so no split-off energy is given.", "The remaining notes are on the crystal's structure and ground state.", "The crystal lies 24 meV per atom above another structure of this formula, in space group P2_1/c."]}, "run_times": {"this_property": ["r²SCAN single point, 2 runs (8 atoms): 7 s (90 k-points) and 11 s (384 k-points) on 4 vCPUs (AMD EPYC).", "r²SCAN single point with band energies, 3 runs (8 atoms, 90 k-points): from 3 s (bands at 11 k-points) to 11 s (bands at 180 k-points) on 4 vCPUs (AMD EPYC), summing to 20 s.", "r²SCAN+SOC single point with band energies (8 atoms, 90 k-points, with a search for the band edges): 69 s on 16 vCPUs (AMD EPYC).", "Together these used 21 vCPU-minutes."]}}